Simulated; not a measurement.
{"formula": "CoGeSe", "space_group": "P2_1", "property": "Bader charges", "method": {"name": "r²SCAN, with Bader's analysis of the density", "program": "our DFT code", "known_error": "In our tests on over 100 crystals, our DFT code's and VASP's mean charges of an element differed by 0.01 e in the median, and by about 0.3 e at most, in perchlorates, where our DFT code's match a calculation with all the electrons."}, "notes": ["A Bader charge is not an oxidation state: in a salt it's usually smaller, and in an alloy it also counts how the atoms share the space.", "Our own script averages the atoms' charges, and gives any maximum of the density on a bond between two like atoms of a non-metal or metalloid to those atoms.", "The remaining notes are on the crystal's structure and ground state.", "r²SCAN puts the magnetic metals Cr, Fe and Co too low in energy beside many of their compounds, so this crystal's energy above the hull may be too high."], "caution": "The crystal's structure or ground state is in some doubt; see the notes after the results.", "structure": {"cell": {"a": 5.957, "b": 5.869, "c": 6.01, "beta": 115.68}, "sites": [["Ge", "2a", 0.149, 0, 0.1222], ["Ge", "2a", 0.3504, 0.4962, 0.4219], ["Co", "2a", 0.2648, 0.1436, 0.5423], ["Co", "2a", 0.2815, 0.6426, 0.0326], ["Se", "2a", 0.1512, 0.7667, 0.6195], ["Se", "2a", 0.3395, 0.2706, 0.9265]], "relaxed_in": "r²SCAN", "starting_structure": "a guess, made by putting other elements into a known structure and scaling its cell"}, "values": {"mean_charges_e": {"Co": 0.12, "Ge": 0.32, "Se": -0.44}, "mean_basin_volumes_Å3": {"Ge": 16.4, "Co": 11.5, "Se": 19.4}}, "ground_state": {"method": "r²SCAN", "program": "our DFT code", "energy_above_hull_meV_per_atom": 56, "magnetic_order": "none"}, "notes_on_the_results": {"notes": ["The remaining notes are on the crystal's structure and ground state.", "Another structure of this formula, one built by analogy in space group Pbca, lies 11 meV per atom below the crystal.", "In r²SCAN, a gap as narrow as this crystal's is often half the real one, or less."]}, "run_times": {"this_property": ["Our DFT code, r²SCAN single point with Bader charges (12 atoms, 192 k-points): 75 s on 4 vCPUs (AMD EPYC)."]}}